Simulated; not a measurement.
{"formula": "Cu6Hg3As4S12", "space_group": "R3", "property": "point defect", "of": {"defect": "Er on Hg's site"}, "method": {"name": "HSE06 supercell at one k-point, with the atoms held where r²SCAN left them after a search in PBEsol, and corrected for its size, with the 4f electrons of Er held in the core, as many as Er³⁺ has", "program": "VASP 6.6.1, with our DFT code for the band gap and the permittivities, and pydefect 0.10.1 for the correction", "known_error": "This sort of defect wasn't checked systematically, but donors' levels deeper than 0.1 eV were 0.3 eV from measured ones on average, and anion vacancies' 0.5 eV; any level at which the 4f shell of Er gains or loses an electron is missing, and so is any charge that needs one."}, "notes": ["The 4f electrons of Er are held in the core, so any band edge, level or trapping that they would bring is left out.", "This Er has its usual valence at a charge of +1, so at −1 the last electrons may be trapped on the host's atoms beside it. Only the nearest neighbours are listed, so longer bonds may be left out.", "The remaining notes are on the crystal's structure and ground state.", "r²SCAN puts Cu's and Ag's filled d levels too high, so such a compound's gap is typically 0.6 to 1.1 eV too narrow, and can close."], "caution": "Some of these results are doubtful; see the notes after them.", "values": {"host_band_gap_eV": 1.25}, "structure": {"cell": {"a": 13.78, "c": 9.332}, "sites": [["Cu", "9b", 0.0347, 0.5964, 0], ["Cu", "9b", 0.0515, 0.1551, 0.6728], ["Hg", "9b", 0.109, 0.3638, 0.9971], ["As", "3a", 0, 0, 0.3093], ["As", "9b", 0.1698, 0.1164, 0.9906], ["S", "9b", 0.0386, 0.6099, 0.754], ["S", "9b", 0.0588, 0.1665, 0.4266], ["S", "9b", 0.11, 0.3448, 0.7197], ["S", "9b", 0.1933, 0.1295, 0.7486]], "relaxed_in": "r²SCAN", "starting_structure": "a measured one from the Crystallography Open Database"}, "ground_state": {"method": "r²SCAN", "program": "our DFT code", "energy_above_hull_meV_per_atom": 29, "magnetic_order": "none"}, "notes_on_the_results": {"notes": ["Charges from +1 to −1 were calculated, in a supercell of 50 atoms whose images lie 10.1 Å apart. There, at one mean-value k-point, away from Γ, VASP relaxed eleven defect structures with PBEsol, and then, with r²SCAN, the best at each charge that the defect held. A relaxation stops, often at its first step in the second functional, once it is predicted to gain under 4 meV more in the first or 8 meV in the second, and that gain is counted. One that runs out of steps may have up to 50 meV left. The size correction (after Kumagai and Oba) uses a static permittivity of 15.3 to 15.5 by axis, from our DFT code's perturbation theory with r²SCAN. That functional gives this crystal a direct gap of only 0.53 eV, so the permittivity is a rough one, from a coarse k-mesh that avoids the points of high symmetry.", "VASP then ran HSE06 on two of the defect's structures and on the perfect cell, with the atoms held. Those are the states that were stable in r²SCAN or might become so, and the hybrid hasn't tested any other charge. The valence-band top is the perfect cell's highest level, moved by r²SCAN's step from its k-point to the true top, and the gap of 1.2 eV is HSE06's by our DFT code. These values leave out spin–orbit coupling, which hardly changes the ground state's gap.", "As the Fermi level rises through the gap, the defect's charge seems to go from +1 to −1. (+1/−1) isn't settled: at a charge of 0, the search for a trapped electron found only one that has at most a quarter of its orbital on any one atom, and whose depth this method can't give. Whatever that state's energy, the charges +1 and −1 cross 1.06 eV above the valence-band top and 0.19 eV below the conduction-band bottom, so the donor level is at least that deep. The charge of −1 may not be stable at all, since the state at a charge of 0 may lie lower.", "Counting from the valence-band top, the study from r²SCAN's energies, in the same gap, has (+1/−1) unsettled at 0.95 eV.", "At a charge of +1, it has 4 S at 2.55 to 2.61 Å, where Hg had 4 S at 2.54 to 2.60 Å. At a charge of −1, it has 4 S at 2.51 to 2.81 Å, where Hg had 4 S at 2.54 to 2.60 Å, and lies 0.6 Å off the site."]}, "run_times": {"this_property": ["Our DFT code, HSE06 single point with band energies (25 atoms, 28 k-points, bands at 2 k-points): 4.8 min on 16 vCPUs (AMD EPYC).", "Our DFT code, r²SCAN single point with band energies (25 atoms, 54 k-points, bands at 4 k-points): 15 s on 16 vCPUs (AMD EPYC).", "Our DFT code, r²SCAN DFPT permittivity and Born charges with their ground state (25 atoms, 3×3×3 k-mesh): 11 min on 16 vCPUs (AMD EPYC).", "Our DFT code, r²SCAN DFPT Γ-point phonons with their ground state (25 atoms, 3×3×3 k-mesh): 2.9 min on 16 vCPUs (AMD EPYC).", "pydefect, finite-size charge corrections, 15 runs: 2 to 4 s each on 4 vCPUs, summing to 39 s.", "Its runs, timed or not, include those on the perfect crystal, and the semilocal search for the defect's structures."]}}